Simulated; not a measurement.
{"formula": "Hf4Co2IrCu", "space_group": "R-3m", "property": "orbital make-up of the electronic states", "method": {"name": "r²SCAN, with Löwdin's projections of the states", "program": "our DFT code", "known_error": "In our tests on 61 crystals, our DFT code and VASP agreed within 0.05 eV on a centre and 1 point on a share nine times in ten, but another choice of orbitals often changes a share by 10 to 60% of itself, and typically moves a centre by 0.1 eV, or by 0.3 for an early metal's d and 0.7 for a metal's p."}, "notes": ["Our DFT code projects the states on free atoms' orbitals, made orthogonal by Löwdin's method, and our own script averages over energy, so counts and shares are approximate.", "A shell's centre is the mean energy of the middle 80% of its filled states, over all its element's atoms, and its marks are the means around their 10% and 90% points. Its count includes its share of the bonds, so a formally empty shell has one too.", "Energies are from the Fermi level, and states are counted down to −12 eV, or −17 for Hf 5d. A shell may have gaps between its marks, so its centre is a mean and needn't be a level. Weight in a distant band can pull a mark far out, and the centre too.", "Densities of states are of both spins, and are converged to about 5%, except beside narrow peaks and in dips. Those at the Fermi level are averaged over about 0.1 eV, so beside a steep edge they take in its tail.", "The rest of the states lies in shells that aren't named, such as most elements' outer s, or in no orbital, as between the atoms. Most metals' empty p shells aren't projected on, so their neighbours' counts and shares take in part of that weight.", "These states are calculated without spin–orbit coupling, which would split Hf 5d and Ir 5d.", "The remaining notes are on the crystal's structure and ground state.", "r²SCAN puts the magnetic metals Cr, Fe and Co too low in energy beside many of their compounds, so one that has been made can seem unstable, most of all where that element is among its competing phases.", "r²SCAN can give a metal moments that are too large, or that the real one lacks, and can choose the wrong order."], "structure": {"cell": {"a": 4.533, "c": 22.29}, "sites": [["Hf", "6c", 0, 0, 0.1263], ["Hf", "6c", 0, 0, 0.3762], ["Co", "6c", 0, 0, 0.2495], ["Ir", "3a", 0, 0, 0], ["Cu", "3b", 0, 0, 0.5]], "relaxed_in": "r²SCAN", "starting_structure": "a calculated one from the Alexandria database"}, "values": {"filled_shells": {"Hf 5d": {"electrons_per_atom": 3.1, "centre_eV": -2.74, "lower_mark_eV": -5.0, "upper_mark_eV": -0.5}, "Co 3d": {"electrons_per_atom": 7.7, "centre_eV": -2.48, "lower_mark_eV": -4.0, "upper_mark_eV": -1.4}, "Ir 5d": {"electrons_per_atom": 7.9, "centre_eV": -3.79, "lower_mark_eV": -5.0, "upper_mark_eV": -2.1}, "Cu 3d": {"electrons_per_atom": 9.6, "centre_eV": -3.57, "lower_mark_eV": -4.2, "upper_mark_eV": -2.3}}, "states_at_the_fermi_level_per_eV_per_atom": 0.37, "mean_states_per_eV_per_atom_in_ranges_from_the_fermi_level": {"−1.5 to 0 eV": 0.58, "−0.3 to 0 eV": 0.47, "0 to 0.3 eV": 0.46, "0 to 1.5 eV": 0.8}, "shares_at_the_fermi_level_percent": {"Hf 5d": 64, "Co 3d": 9, "Cu 3d": 4, "Ir 5d": 3, "the rest": 20}, "states_at_the_fermi_level_per_eV_per_atom_of_its_element": {"Hf 5d": 0.47, "Co 3d": 0.14, "Ir 5d": 0.086, "Cu 3d": 0.11}}, "ground_state": {"method": "r²SCAN", "program": "our DFT code", "energy_above_hull_meV_per_atom": 23, "magnetic_order": "ferromagnetic"}, "notes_on_the_results": {"notes": ["Within 1.5 eV of the Fermi level the density of states, per eV and atom and averaged over about 0.1 eV, is highest (1.51) at +1.30 eV. Within 1.5 eV of the Fermi level it is lowest (0.36) at +0.60 eV."]}, "run_times": {"this_property": ["Our DFT code, r²SCAN single point with density of states (8 atoms, 9×9×9 k-mesh, 17×17×17 k-mesh for the density of states, spin-polarised): 88 s on 16 vCPUs (AMD EPYC)."]}}